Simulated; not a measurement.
{"formula": "Mn2Pt5Ge", "space_group": "Pbam", "property": "Bader charges", "method": {"name": "r²SCAN, with Bader's analysis of the density", "program": "our DFT code", "known_error": "In our tests on over 100 crystals, our DFT code's and VASP's mean charges of an element differed by 0.01 e in the median, and by about 0.3 e at most, in perchlorates, where our DFT code's match a calculation with all the electrons."}, "notes": ["A Bader charge is not an oxidation state: in a salt it's usually smaller, and in an alloy it also counts how the atoms share the space.", "Our own script averages the atoms' charges, and gives any maximum of the density on a bond between two like atoms of a non-metal or metalloid to those atoms.", "Electrons between the atoms, as in an electride, count as an atom's unless the density has a maximum there.", "The values leave out spin–orbit coupling.", "The remaining notes are on the crystal's structure and ground state.", "r²SCAN can give a metal moments that are too large, or that the real one lacks, and can choose the wrong order."], "values": {"mean_charges_e": {"Mn": 1.09, "Pt": -0.57, "Ge": 0.66}, "mean_basin_volumes_Å3": {"Mn": 9.7, "Pt": 17.7, "Ge": 11.9}}, "structure": {"cell": {"a": 5.523, "b": 10.799, "c": 4.011}, "sites": [["Mn", "4g", 0.1896, 0.1399, 0], ["Pt", "2b", 0, 0, 0.5], ["Pt", "4g", 0.2004, 0.3924, 0], ["Pt", "4h", 0.0533, 0.7417, 0.5], ["Ge", "2d", 0, 0.5, 0.5]], "relaxed_in": "r²SCAN", "starting_structure": "a calculated one from the Alexandria database"}, "ground_state": {"method": "r²SCAN", "program": "our DFT code", "energy_above_hull_meV_per_atom": 0, "magnetic_order": "antiferromagnetic"}, "run_times": {"this_property": ["Our DFT code, r²SCAN single point with Bader charges (32 atoms, 200 k-points, spin-polarised): 2.4 min on 16 vCPUs (Intel Xeon)."]}}